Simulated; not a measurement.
{"material": "Al₀.₃₇₅Ga₀.₆₂₅N/Al₀.₂₅Ga₀.₇₅N on Al₀.₈₇₅Ga₀.₁₂₅N(0001)", "family": "junctions of wurtzite nitrides and oxides", "design": {"substrate": "Al0.875Ga0.125N", "face": "0001", "first": "Al0.375Ga0.625N", "second": "Al0.25Ga0.75N"}, "junction": "Al₀.₃₇₅Ga₀.₆₂₅N/Al₀.₂₅Ga₀.₇₅N on Al₀.₈₇₅Ga₀.₁₂₅N(0001)", "substrate": "Al0.875Ga0.125N", "face": "0001", "method": "VASP. Each layer is strained to the substrate's lattice and relaxed in r²SCAN+rVV10. Its band edges are HSE06's, plus the shift that spin–orbit coupling gives the valence edge in r²SCAN. A superlattice of the two, relaxed in r²SCAN, lines them up. An alloy's conduction edge is the centre of its lowest unfolded valley.", "check_against_measurements": {"summary": "Against ten measured wurtzite junctions, all with GaN or ZnO as one side, changes in the barrier for holes were worse than predicting none. That comes from ScAlN on GaN, which missed a second-hand value (Jin et al., 2020, as quoted by Lonergan et al., 2026) by 0.79 eV. Our DFT code gives the same barrier within 0.01, and the cause is unchecked. Scandium was left out of these rules after that was seen. The other nine missed by 0.07 on average, where their measured barriers average only 0.11 and none is over 0.25, so they miss the bar too. Of four barriers for electrons, two came out at about half the measured value, and one at over twice it. Larger barriers are unchecked, and the gaps weren't scored.", "properties": {"barrier for electrons": {"bar": "missed, with only four measured junctions against the six needed, which were 0.18 eV off on barriers that average 0.33", "least_change_taken_as_resolved": "0.35 eV"}, "barrier for holes": {"bar": "missed, with an error in a change of 0.25 eV, or 0.09 without one junction with scandium, where predicting no change has 0.17 and the bar is half of that", "least_change_taken_as_resolved": "0.35 eV"}}, "failed": {"barrier for holes, counting one junction with scandium, which was then left out of the family": "an error in a change of 0.25 eV, against a bar of 0.09 and 0.17 for predicting no change"}}, "limits": "The atoms are at rest and the interfaces abrupt. Each layer is taken as coherent and uniform, whether or not it could be grown so. This method's gaps are mostly too small, by up to about 0.3 eV in cubic III–V compounds, 0.5 in cubic II–VI ones and 0.9 in ZnO, so it can close a narrow gap that is really open. On this polar face the layers' polarisation gives them fields. The barriers are the steps at the interfaces, without those. An alloy's small cell can split its top valence bands without any strain, which lifts its valence edge. The small cell also mixes the valleys, so the conduction edge can lie 0.3 eV above the cell's lowest level, and is then uncertain by about 0.1. The line-up is the mean over two cuts of the alloy's cell, of which the first is shown.", "definition": "A barrier is the step in energy that a carrier meets in passing from the first layer into the second, as the mean of the superlattice's two interfaces. For electrons it is the second layer's conduction edge less the first's, and for holes the first layer's valence edge less the second's.", "barriers_eV": {"HSE06": {"electrons": -0.158, "holes": -0.116}, "HSE06 with spin–orbit coupling": {"electrons": -0.158, "holes": -0.115}}, "alignment_as_calculated": "of type I, with both carriers in the second layer, though its smaller barrier is near enough to zero for the method's error to change the type", "fields_along_0001_in_the_superlattices_layers_MV_per_cm": [0.8, -0.5], "first_layer": {"material": "Al0.375Ga0.625N", "cell": "one special quasirandom structure of 32 atoms", "unstrained_a_by_Vegards_law_A": 3.152, "mean_strain_in_plane_percent": -1.27, "strain_along_growth_axis_percent": 0.78, "mean_tensile_stress_in_plane_GPa": -5.9, "mean_bond_lengths_A": {"Al–N": 1.883, "Ga–N": 1.932}, "band_gap_eV": {"HSE06": 4.12, "HSE06 with spin–orbit coupling": 4.119}, "HSE06_valleys_above_conduction_edge_eV": {"Γ": [0.0], "U": [1.53, 1.53, 1.54], "K": [2.01], "M": [2.57, 2.57, 2.58]}, "r2SCAN_splitting_of_top_two_valence_bands_by_strain_and_the_cells_low_symmetry_eV": 0.017, "structure_before_relaxing": {"cell_A": [[6.224, 0.0, 0.0], [-3.112, 5.39, 0.0], [0.0, 0.0, 10.282]], "symbols": ["Al", "N", "Ga", "N", "Ga", "N", "Al", "N", "Ga", "N", "Al", "N", "Ga", "N", "Ga", "N", "Ga", "N", "Ga", "N", "Ga", "N", "Al", "N", "Ga", "N", "Ga", "N", "Al", "N", "Al", "N"], "positions_A": [[-0.0, 1.797, 1.285], [-0.0, 1.797, 3.213], [1.556, 0.898, 3.856], [1.556, 0.898, 0.643], [-0.0, 1.797, 6.427], [-0.0, 1.797, 8.355], [1.556, 0.898, 8.997], [1.556, 0.898, 5.784], [-1.556, 4.492, 1.285], [-1.556, 4.492, 3.213], [-0.0, 3.593, 3.856], [-0.0, 3.593, 0.643], [-1.556, 4.492, 6.427], [-1.556, 4.492, 8.355], [-0.0, 3.593, 8.997], [-0.0, 3.593, 5.784], [3.112, 1.797, 1.285], [3.112, 1.797, 3.213], [4.668, 0.898, 3.856], [4.668, 0.898, 0.643], [3.112, 1.797, 6.427], [3.112, 1.797, 8.355], [4.668, 0.898, 8.997], [4.668, 0.898, 5.784], [1.556, 4.492, 1.285], [1.556, 4.492, 3.213], [3.112, 3.593, 3.856], [3.112, 3.593, 0.643], [1.556, 4.492, 6.427], [1.556, 4.492, 8.355], [3.112, 3.593, 8.997], [3.112, 3.593, 5.784]]}, "structure_after_relaxing": {"cell_A": [[6.224, 0.0, 0.0], [-3.112, 5.39, 0.0], [0.0, 0.0, 10.284]], "symbols": ["Al", "N", "Ga", "N", "Ga", "N", "Al", "N", "Ga", "N", "Al", "N", "Ga", "N", "Ga", "N", "Ga", "N", "Ga", "N", "Ga", "N", "Al", "N", "Ga", "N", "Ga", "N", "Al", "N", "Al", "N"], "positions_A": [[-0.002, 1.793, 1.272], [-0.004, 1.836, 3.171], [1.55, 0.903, 3.847], [1.518, 0.916, 0.614], [-0.001, 1.801, 6.442], [0.001, 1.759, 8.386], [1.553, 0.899, 9.007], [1.558, 0.901, 5.785], [-1.561, 4.492, 1.28], [-1.525, 4.47, 3.23], [0.002, 3.587, 3.851], [0.001, 3.556, 0.657], [-1.549, 4.489, 6.44], [-1.585, 4.513, 8.391], [0.006, 3.594, 9.002], [0.036, 3.61, 5.754], [3.114, 1.798, 1.254], [3.114, 1.799, 3.196], [4.673, 0.9, 3.859], [4.706, 0.914, 0.603], [3.114, 1.794, 6.467], [3.111, 1.793, 8.425], [4.672, 0.892, 8.994], [4.667, 0.862, 5.808], [1.559, 4.495, 1.281], [1.524, 4.473, 3.225], [3.109, 3.594, 3.872], [3.109, 3.6, 0.58], [1.551, 4.49, 6.435], [1.585, 4.512, 8.333], [3.106, 3.598, 8.981], [3.079, 3.608, 5.819]]}}, "second_layer": {"material": "Al0.25Ga0.75N", "cell": "one special quasirandom structure of 32 atoms", "unstrained_a_by_Vegards_law_A": 3.162, "mean_strain_in_plane_percent": -1.58, "strain_along_growth_axis_percent": 0.91, "mean_tensile_stress_in_plane_GPa": -7.5, "mean_bond_lengths_A": {"Al–N": 1.879, "Ga–N": 1.93}, "band_gap_eV": {"HSE06": 3.846, "HSE06 with spin–orbit coupling": 3.846}, "HSE06_valleys_above_conduction_edge_eV": {"Γ": [0.0], "U": [1.7, 1.69, 1.68], "K": [2.22], "M": [2.82, 2.78, 2.78]}, "r2SCAN_splitting_of_top_two_valence_bands_by_strain_and_the_cells_low_symmetry_eV": 0.016, "structure_before_relaxing": {"cell_A": [[6.224, 0.0, 0.0], [-3.112, 5.39, 0.0], [0.0, 0.0, 10.355]], "symbols": ["Al", "N", "Ga", "N", "Ga", "N", "Ga", "N", "Ga", "N", "Al", "N", "Ga", "N", "Ga", "N", "Ga", "N", "Ga", "N", "Al", "N", "Ga", "N", "Ga", "N", "Ga", "N", "Al", "N", "Ga", "N"], "positions_A": [[-0.0, 1.797, 1.294], [-0.0, 1.797, 3.236], [1.556, 0.898, 3.883], [1.556, 0.898, 0.647], [-0.0, 1.797, 6.472], [-0.0, 1.797, 8.413], [1.556, 0.898, 9.06], [1.556, 0.898, 5.824], [-1.556, 4.492, 1.294], [-1.556, 4.492, 3.236], [-0.0, 3.593, 3.883], [-0.0, 3.593, 0.647], [-1.556, 4.492, 6.472], [-1.556, 4.492, 8.413], [-0.0, 3.593, 9.06], [-0.0, 3.593, 5.824], [3.112, 1.797, 1.294], [3.112, 1.797, 3.236], [4.668, 0.898, 3.883], [4.668, 0.898, 0.647], [3.112, 1.797, 6.472], [3.112, 1.797, 8.413], [4.668, 0.898, 9.06], [4.668, 0.898, 5.824], [1.556, 4.492, 1.294], [1.556, 4.492, 3.236], [3.112, 3.593, 3.883], [3.112, 3.593, 0.647], [1.556, 4.492, 6.472], [1.556, 4.492, 8.413], [3.112, 3.593, 9.06], [3.112, 3.593, 5.824]]}, "structure_after_relaxing": {"cell_A": [[6.224, 0.0, 0.0], [-3.112, 5.39, 0.0], [0.0, 0.0, 10.349]], "symbols": ["Al", "N", "Ga", "N", "Ga", "N", "Ga", "N", "Ga", "N", "Al", "N", "Ga", "N", "Ga", "N", "Ga", "N", "Ga", "N", "Al", "N", "Ga", "N", "Ga", "N", "Ga", "N", "Al", "N", "Ga", "N"], "positions_A": [[-0.002, 1.798, 1.302], [-0.004, 1.835, 3.201], [1.55, 0.903, 3.885], [1.521, 0.917, 0.666], [0.0, 1.804, 6.464], [0.0, 1.799, 8.399], [1.559, 0.902, 9.063], [1.589, 0.92, 5.828], [-1.555, 4.489, 1.308], [-1.527, 4.47, 3.261], [0.001, 3.587, 3.88], [0.002, 3.555, 0.66], [-1.546, 4.489, 6.462], [-1.551, 4.492, 8.405], [0.007, 3.595, 9.064], [0.036, 3.61, 5.77], [3.114, 1.796, 1.297], [3.114, 1.799, 3.232], [4.672, 0.901, 3.897], [4.703, 0.915, 0.656], [3.114, 1.796, 6.467], [3.112, 1.793, 8.355], [4.665, 0.894, 9.051], [4.636, 0.881, 5.851], [1.554, 4.492, 1.311], [1.524, 4.474, 3.255], [3.108, 3.593, 3.912], [3.109, 3.595, 0.632], [1.55, 4.49, 6.453], [1.55, 4.492, 8.344], [3.104, 3.592, 9.039], [3.08, 3.573, 5.862]]}}, "superlattice_before_relaxing": {"cell_A": [[6.224, 0.0, 0.0], [-3.112, 5.39, 0.0], [0.0, 0.0, 30.949]], "symbols": ["Al", "N", "Ga", "N", "Ga", "N", "Al", "N", "Ga", "N", "Al", "N", "Ga", "N", "Ga", "N", "Ga", "N", "Ga", "N", "Ga", "N", "Al", "N", "Ga", "N", "Ga", "N", "Al", "N", "Al", "N", "Al", "N", "Ga", "N", "Ga", "N", "Al", "N", "Ga", "N", "Ga", "N", "Ga", "N", "Ga", "N", "Al", "N", "Ga", "N", "Ga", "N", "Ga", "N", "Ga", "N", "Al", "N", "Ga", "N", "Ga", "N", "Ga", "N", "Ga", "N", "Al", "N", "Ga", "N", "Ga", "N", "Ga", "N", "Al", "N", "Ga", "N", "Al", "N", "Ga", "N", "Ga", "N", "Al", "N", "Ga", "N", "Ga", "N", "Ga", "N", "Ga", "N"], "positions_A": [[-0.002, 1.793, 1.272], [-0.004, 1.836, 3.171], [1.55, 0.903, 3.847], [1.518, 0.916, 0.614], [-0.001, 1.801, 6.442], [0.001, 1.759, 8.386], [1.553, 0.899, 9.007], [1.558, 0.901, 5.785], [-1.561, 4.492, 1.28], [-1.525, 4.47, 3.23], [0.002, 3.587, 3.851], [0.001, 3.556, 0.657], [-1.549, 4.489, 6.44], [-1.585, 4.513, 8.391], [0.006, 3.594, 9.002], [0.036, 3.61, 5.754], [3.114, 1.798, 1.254], [3.114, 1.799, 3.196], [4.673, 0.9, 3.859], [4.706, 0.914, 0.603], [3.114, 1.794, 6.467], [3.111, 1.793, 8.425], [4.672, 0.892, 8.994], [4.667, 0.862, 5.808], [1.559, 4.495, 1.281], [1.524, 4.473, 3.225], [3.109, 3.594, 3.872], [3.109, 3.6, 0.58], [1.551, 4.49, 6.435], [1.585, 4.512, 8.333], [3.106, 3.598, 8.981], [3.079, 3.608, 5.819], [-0.002, 1.793, 11.556], [-0.004, 1.836, 13.455], [1.55, 0.903, 14.131], [1.518, 0.916, 10.898], [-1.561, 4.492, 11.564], [-1.525, 4.47, 13.515], [0.002, 3.587, 14.135], [0.001, 3.556, 10.941], [3.114, 1.798, 11.538], [3.114, 1.799, 13.48], [4.673, 0.9, 14.143], [4.706, 0.914, 10.887], [1.559, 4.495, 11.565], [1.524, 4.473, 13.509], [3.109, 3.594, 14.156], [3.109, 3.6, 10.864], [-0.002, 1.798, 16.728], [-0.004, 1.835, 18.627], [1.55, 0.903, 19.311], [1.521, 0.917, 16.092], [0.0, 1.804, 21.89], [0.0, 1.799, 23.825], [1.559, 0.902, 24.489], [1.589, 0.92, 21.254], [-1.555, 4.489, 16.734], [-1.527, 4.47, 18.687], [0.001, 3.587, 19.306], [0.002, 3.555, 16.086], [-1.546, 4.489, 21.888], [-1.551, 4.492, 23.831], [0.007, 3.595, 24.491], [0.036, 3.61, 21.196], [3.114, 1.796, 16.724], [3.114, 1.799, 18.658], [4.672, 0.901, 19.323], [4.703, 0.915, 16.082], [3.114, 1.796, 21.893], [3.112, 1.793, 23.782], [4.665, 0.894, 24.477], [4.636, 0.881, 21.277], [1.554, 4.492, 16.737], [1.524, 4.474, 18.681], [3.108, 3.593, 19.338], [3.109, 3.595, 16.058], [1.55, 4.49, 21.879], [1.55, 4.492, 23.77], [3.104, 3.592, 24.465], [3.08, 3.573, 21.288], [-0.002, 1.798, 27.077], [-0.004, 1.835, 28.976], [1.55, 0.903, 29.66], [1.521, 0.917, 26.441], [-1.555, 4.489, 27.083], [-1.527, 4.47, 29.036], [0.001, 3.587, 29.655], [0.002, 3.555, 26.435], [3.114, 1.796, 27.072], [3.114, 1.799, 29.007], [4.672, 0.901, 29.672], [4.703, 0.915, 26.43], [1.554, 4.492, 27.086], [1.524, 4.474, 29.03], [3.108, 3.593, 29.686], [3.109, 3.595, 26.407]]}, "superlattice_after_relaxing": {"cell_A": [[6.224, 0.0, 0.0], [-3.112, 5.39, 0.0], [0.0, 0.0, 30.949]], "symbols": ["Al", "N", "Ga", "N", "Ga", "N", "Al", "N", "Ga", "N", "Al", "N", "Ga", "N", "Ga", "N", "Ga", "N", "Ga", "N", "Ga", "N", "Al", "N", "Ga", "N", "Ga", "N", "Al", "N", "Al", "N", "Al", "N", "Ga", "N", "Ga", "N", "Al", "N", "Ga", "N", "Ga", "N", "Ga", "N", "Ga", "N", "Al", "N", "Ga", "N", "Ga", "N", "Ga", "N", "Ga", "N", "Al", "N", "Ga", "N", "Ga", "N", "Ga", "N", "Ga", "N", "Al", "N", "Ga", "N", "Ga", "N", "Ga", "N", "Al", "N", "Ga", "N", "Al", "N", "Ga", "N", "Ga", "N", "Al", "N", "Ga", "N", "Ga", "N", "Ga", "N", "Ga", "N"], "positions_A": [[-0.0, 1.806, 1.287], [-0.002, 1.844, 3.183], [1.549, 0.902, 3.86], [1.517, 0.915, 0.658], [0.0, 1.803, 6.454], [0.001, 1.761, 8.394], [1.554, 0.901, 9.011], [1.557, 0.902, 5.795], [-1.542, 4.483, 1.288], [-1.518, 4.469, 3.239], [0.003, 3.589, 3.873], [-0.0, 3.545, 0.585], [-1.549, 4.49, 6.452], [-1.585, 4.514, 8.399], [0.007, 3.597, 9.012], [0.037, 3.612, 5.769], [3.114, 1.793, 1.286], [3.115, 1.798, 3.22], [4.676, 0.899, 3.869], [4.708, 0.916, 0.656], [3.115, 1.796, 6.471], [3.112, 1.796, 8.429], [4.672, 0.894, 8.999], [4.67, 0.861, 5.816], [1.543, 4.484, 1.284], [1.518, 4.471, 3.23], [3.109, 3.597, 3.878], [3.113, 3.595, 0.641], [1.553, 4.492, 6.447], [1.587, 4.514, 8.341], [3.106, 3.6, 8.989], [3.079, 3.612, 5.825], [-0.001, 1.794, 11.554], [-0.001, 1.835, 13.446], [1.543, 0.905, 14.147], [1.519, 0.919, 10.897], [-1.56, 4.498, 11.566], [-1.523, 4.477, 13.513], [-0.002, 3.582, 14.131], [0.002, 3.559, 10.946], [3.113, 1.798, 11.545], [3.111, 1.795, 13.487], [4.679, 0.906, 14.148], [4.705, 0.916, 10.89], [1.559, 4.499, 11.574], [1.521, 4.477, 13.518], [3.112, 3.596, 14.148], [3.108, 3.601, 10.872], [-0.003, 1.806, 16.726], [-0.005, 1.839, 18.624], [1.547, 0.903, 19.306], [1.516, 0.916, 16.098], [-0.001, 1.803, 21.882], [-0.0, 1.798, 23.817], [1.559, 0.902, 24.478], [1.588, 0.919, 21.248], [-1.546, 4.484, 16.73], [-1.524, 4.469, 18.682], [0.001, 3.588, 19.304], [-0.003, 3.547, 16.027], [-1.548, 4.489, 21.879], [-1.551, 4.491, 23.821], [0.007, 3.594, 24.48], [0.036, 3.61, 21.192], [3.111, 1.793, 16.728], [3.112, 1.797, 18.66], [4.672, 0.899, 19.317], [4.705, 0.917, 16.095], [3.113, 1.795, 21.881], [3.112, 1.792, 23.77], [4.664, 0.893, 24.466], [4.636, 0.879, 21.27], [1.542, 4.485, 16.725], [1.519, 4.472, 18.672], [3.106, 3.594, 19.327], [3.111, 3.594, 16.081], [1.55, 4.489, 21.871], [1.55, 4.491, 23.761], [3.104, 3.59, 24.454], [3.078, 3.573, 21.279], [-0.001, 1.798, 27.058], [-0.001, 1.836, 28.95], [1.543, 0.902, 29.655], [1.522, 0.917, 26.428], [-1.553, 4.49, 27.07], [-1.52, 4.473, 29.02], [-0.0, 3.58, 29.64], [0.002, 3.555, 26.423], [3.113, 1.793, 27.067], [3.112, 1.793, 29.005], [4.681, 0.903, 29.656], [4.702, 0.914, 26.42], [1.553, 4.491, 27.075], [1.521, 4.474, 29.023], [3.113, 3.596, 29.656], [3.109, 3.593, 26.4]]}, "run_times": ["r²SCAN+rVV10 relaxation of a strained layer in VASP, 2 runs (32 atoms): 1,880 to 2,158 s each on 16 vCPUs (AMD EPYC).", "r²SCAN and HSE06 levels of a strained layer in VASP, 2 runs (32 atoms): 2,152 to 3,163 s each on 16 vCPUs (AMD EPYC).", "r²SCAN levels of a strained layer, without and with spin–orbit coupling, in VASP, 2 runs (32 atoms): 993 to 2,367 s each on 16 vCPUs (AMD EPYC).", "r²SCAN relaxation of the superlattice in VASP, 2 runs (96 atoms): 1,760 to 1,829 s each on 60 vCPUs (AMD EPYC, Intel Xeon)."]}